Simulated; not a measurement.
{"film": "amorphous In–Ga oxide (In:Ga = 3:1)", "defect": "an added water molecule", "series": "Water molecules in amorphous In–Ga oxide (In:Ga = 3:1), from site to site", "method": "Plane-wave PAW DFT in our DFT code, at the one k-point (¼, ¼, ¼) and at the film's own fixed lattice. r²SCAN found the structures, with the middle of a smooth cutoff at 330 eV in the searches and then at 540 eV. HSE06, DD-PBE0 and HISS are single points at those structures, at 510 eV. DD-PBE0 has 1/ε∞ = 0.255 of exact exchange, by the film's calculated ε∞, and HISS is a double range-separated hybrid. An even number of electrons was relaxed without spin, and then tested for a lower magnetic state in r²SCAN, but not in the hybrids. \"HSE06, relaxed\" is no single point, but has each structure converged again in HSE06. At each charge DFT relaxed starting structures about the site. Where a first round of those gave a form of the wanted sort, with an even number of electrons, a learned potential proposed more. The lowest form of that sort was taken, which needn't be the lowest in the cell. Where hops were searched, it then settled, step by step, into any lower minimum that it reaches with its charge kept, either over less than 0.2 eV or, if that minimum is no hop away, by a way no higher than its lowest hop. The film wasn't annealed about it. Only the neutral molecule was searched, whole or split into two hydroxyls. For those, each H in turn was also tried on every O within 6 Å of the chosen one, so they needn't be neighbours. The first starts lay within about 3.5 Å of the chosen O, and were followed wherever they relaxed to. No dispersion correction was added, which would lower a molecule's energy in the film. Its turning and rattling are treated as harmonic vibrations, which is crude in a wide void. A formation energy counts from the free molecule at rest. The edges are from a 2×2×2 mesh through Γ. Electrons that spread over more than a quarter of the atoms are the band's, and give no value. Atoms' charges and spins, lengths and harmonic wavenumbers are r²SCAN's, the last with all but the defect's own atoms held. A free energy adds the ideal gases, those atoms' modes and an O₂'s spin states, less the chosen O's three modes for each O of the film that those atoms include or replace, and no other change in the film's vibrations or edges. To see whether the glass itself had relaxed, each of r²SCAN's forms was undone and relaxed, which can miss a gain. A form one hop away wasn't, and may include one. It's the end of a hop that was recorded, and others may end lower. In, Ga and Zn count as bonded to O, F or N within 2.65, 2.35 and 2.5 Å, and to Cl within 0.35 more. Two anions are bonded within 2.1 Å, or 2.3 with Cl. A metal's count of O leaves out an added O₂. Its bond to O is broken or made if it passes that length by 0.15 Å on both sides. Coordinates are in Å from the middle of the defect's anions, or from the O that has most of a lone hole, as are a form's distances to the chosen site and to other forms. The film's change leaves out any atom that is added or taken out, with its bonds.", "film's_making": "The film is modelled by 8 cubic, periodic and stoichiometric cells of 180 atoms, with no surface and no hydrogen of their own. A learned potential cooled each from a melt, at 10 K/ps from 1,900 to 700 K, at no pressure. r²SCAN relaxed the cells to zero pressure, though a cube keeps a shear stress of about 1 GPa, and aged them: it put a vacancy (neutral, and +2) or a proton at each O, or a hydride beside each metal atom, relaxed, undid that and relaxed again, and kept any form that was over 0.04 eV lower with no O–O or metal–metal bond. A wider search can still find lower ones. A sputtered or ALD film isn't made so, and its structure may differ.", "known_errors": "At 30 sites of ten such defects in three compositions, r²SCAN's search was repeated with up to twice the starts and other random shakes. Of their 55 forms, 51 kept their energy within 0.05 eV. The other four differed by 0.3 to 0.5 eV (20 to 35% of r²SCAN's mean gap), two each way, so a search can miss a lower form. In cells four times as large, relaxed again in r²SCAN at the lower cutoff and with no new search, 55 formation energies moved by 0.13 eV, and 39 levels by 0.12 (root mean squares; both about 9% of that gap). Those of charged added O, of two holes and of two trapped electrons moved by up to 0.5. At the same structures, 16 r²SCAN levels differed in VASP by 0.04 eV, and 47 formation energies by 0.08 (root mean squares; 3 and 6% of that gap).", "lab_check": "No energy or level of this defect in an amorphous film was compared with a measurement, so those and their trends with composition are unchecked. In crystals, the enthalpies of making Zn(OH)₂, GaOOH and In(OH)₃ from their metals' oxides and water vapour were compared with measured ones, at 298 K and with r²SCAN's harmonic modes. HSE06's were 20% off (0.14 eV for each H₂O; a root mean square), within our bar of 0.2 eV, DD-PBE0's 19%, HISS's 18% and r²SCAN's 6%. HSE06's changes between metals were off by 97% of the measured changes (0.2 eV), which misses our bar of 50%, mostly as it binds GaOOH's water too weakly. The other hybrids' were about as far off, and r²SCAN's by 25%.", "cell": {"atoms": "In54 Ga18 O108", "side_Å": 13.26, "film's_density_g/cm³": 6.51}, "site": "cell 7, site 178, an O that was chosen beside its cell's widest void", "cell's_gap_eV": {"r²SCAN": 1.27, "HSE06": 2.28, "DD-PBE0": 3.02, "HISS": 3.25, "HSE06, relaxed": 2.34}, "charges": [{"charge": "0", "starting_structures": "182", "it_is": "two hydroxyls", "its_anions": [{"atom": "O", "its_metals_(and_how_many_O_each_has)": "Ga at 1.95 Å (6 O), In at 2.14 Å (5 O), In at 2.30 Å (5 O)", "Bader_charge_e": -1.32}, {"atom": "O", "its_metals_(and_how_many_O_each_has)": "Ga at 1.88 Å (5 O), In at 2.24 Å (6 O)", "Bader_charge_e": -1.29}], "hydrogen": [{"nearest_O_Å": 1.011, "next_O_Å": 1.51, "between_those_O_Å": 2.52, "nearest_O's_metals": "Ga at 1.95 Å (6 O), In at 2.14 Å (5 O), In at 2.30 Å (5 O)", "other_H_Å": 4.542, "Bader_charge_e": 0.63}, {"nearest_O_Å": 0.99, "next_O_Å": 1.63, "between_those_O_Å": 2.61, "nearest_O's_metals": "Ga at 1.88 Å (5 O), In at 2.24 Å (6 O)", "other_H_Å": 4.542, "Bader_charge_e": 0.61}], "from_the_chosen_site_Å": 3.26, "film's_change": {"furthest_move": "O by 1.84 Å", "move_over_0.5_Å": "16 O, 8 In and 2 Ga", "bonds_broken": "14 In–O and 4 Ga–O", "bonds_made": "14 In–O and 2 Ga–O"}, "its_own_atoms'_wavenumbers_cm⁻¹": [3164, 2734, 1276, 1276, 1001, 938, 550, 506, 468, 372, 354, 250], "formation_energy_eV": {"r²SCAN": -0.88, "HSE06": -0.86, "DD-PBE0": -0.91, "HISS": -1.5, "HSE06, relaxed": -0.89}, "to_add_for_a_free_energy_eV": {"against": "0.01 bar of H₂O"}, "lowest_form_of_the_other_sort": {"it_is": "a whole molecule", "its_anions": [{"atom": "O", "its_metals_(and_how_many_O_each_has)": "In at 2.34 Å (7 O), In at 2.39 Å (6 O)", "Bader_charge_e": -1.28}], "hydrogen": [{"nearest_O_Å": 1.009, "next_O_Å": 1.6, "between_those_O_Å": 2.6, "nearest_O's_metals": "In at 2.34 Å (7 O), In at 2.39 Å (6 O)", "other_H_Å": 1.623, "Bader_charge_e": 0.64}, {"nearest_O_Å": 1.002, "next_O_Å": 1.7, "between_those_O_Å": 2.64, "nearest_O's_metals": "In at 2.34 Å (7 O), In at 2.39 Å (6 O)", "other_H_Å": 1.623, "Bader_charge_e": 0.63}], "from_the_chosen_site_Å": 2.77, "film's_change": {"furthest_move": "In by 0.90 Å", "move_over_0.5_Å": "1 In, 2 O and 1 Ga", "bonds_broken": "2 In–O and 1 Ga–O", "bonds_made": "1 In–O and 1 Ga–O"}, "atoms_within_3.5_Å_xyz": "O 0.00 0.00 0.00; H -0.62 -0.45 0.65; H -0.53 0.68 -0.52; In 0.87 -1.09 -1.88; In 2.06 1.09 0.54; O -1.35 -0.79 -2.05; O -1.11 1.88 -1.42; O 1.87 0.97 -1.54; O -1.48 -0.59 2.11; O 1.81 -0.50 1.87; In 0.23 0.30 2.91; O 0.60 2.24 1.80; O 0.38 -2.96 -0.47", "its_own_atoms'_wavenumbers_cm⁻¹": [2997, 2850, 1660, 1026, 974, 867, 373, 317, 263], "formation_energy_eV": {"r²SCAN": -0.36, "HSE06": -0.04, "DD-PBE0": -0.06, "HISS": -0.17, "HSE06, relaxed": -0.04}, "to_add_for_a_free_energy_eV": {"against": "0.01 bar of H₂O", "100 °C": 0.86}}}], "two_hydroxyls_over_the_whole_molecule_eV": {"r²SCAN": -0.52, "HSE06": -0.83, "DD-PBE0": -0.85, "HISS": -1.32, "HSE06, relaxed": -0.85}, "notes": ["At charge 0, the film doesn't go back once the defect is undone, but in r²SCAN stays 0.12 eV over where it began."], "note_on_the_runs": "A run of rough relaxations has up to four, with the time of all and the steps of the longest.", "run_times": ["rough r²SCAN relaxations of a search, in our DFT code, 50 runs (180 to 183 atoms): 119 to 2,717 s each on 4 vCPUs (AMD EPYC, Intel Xeon).", "relaxations with a learned potential, and not DFT (183 atoms): 9 s on one shared H100.", "r²SCAN relaxation and single point, in our DFT code, 3 runs (180 to 183 atoms): 212 to 260 s each on 8 vCPUs (AMD EPYC, Intel Xeon).", "single points in HSE06, DD-PBE0, HISS, with the search for lower states, in our DFT code, 2 runs (183 atoms): 40 to 43 s each on one H100.", "HSE06 relaxation and single point, in our DFT code, 2 runs (183 atoms): 29 to 30 s each on one H100.", "r²SCAN force constants by finite differences, in our DFT code, 3 runs (180 to 183 atoms): 407 to 912 s each on 8 vCPUs (AMD EPYC).", "the molecule H₂O in each method, with its modes, in our DFT code (3 atoms): 270 s on 8 vCPUs (AMD EPYC).", "rough r²SCAN relaxations of a search, in our DFT code (180 atoms): 9 s on one H200.", "r²SCAN relaxation and single point, in our DFT code (180 atoms): 24 s on one H200.", "single points in HSE06, DD-PBE0, HISS, with the search for lower states, in our DFT code (180 atoms): 54 s on one H200.", "HSE06 relaxation and single point, in our DFT code (180 atoms): 24 s on one H200.", "single points in r²SCAN, HSE06, DD-PBE0, HISS, with the search for lower states, in our DFT code (180 atoms): 154 s on one H200.", "single points in HSE06, with the search for lower states, in our DFT code (180 atoms): 47 s on one H200."]}